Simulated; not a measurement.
{"formula": "SrCaNi8Sn4", "space_group": "I422", "property": "plasma frequency and Fermi velocity", "method": {"name": "r²SCAN", "program": "The DFT code and BoltzTraP2 26.3.1", "known_error": "In our tests on 28 metals, its plasma frequencies missed the measured ones by 13% in the median and were mostly too high, most of all in the magnets Fe and FeSn, at 1.7 and 2.6 times the measured."}, "notes": ["BoltzTraP2 interpolated the bands from 1470 irreducible k-points. The sums over the Fermi surface are at 300 K, without spin–orbit coupling. The plasma frequency is Drude's, unscreened. All electrons are taken to have one mean free path λ, which isn't calculated. Correlations that make electrons heavier are left out."], "values": {"plasma_frequency_eV": 3.28, "rms_fermi_velocity_1e5_m_per_s": 3.34, "resistivity_times_mean_free_path_1e-16_ohm_m2": 16.2, "lowest_plasma_frequency_eV": 3.01, "highest_plasma_frequency_eV": 3.75, "resistivity_times_mean_free_path_along_best_axis_1e-16_ohm_m2": 11.6, "resistivity_times_mean_free_path_along_worst_axis_1e-16_ohm_m2": 20.3}, "structure": {"cell": {"a": 7.749, "c": 7.739}, "sites": [["Sr", "2a", 0, 0, 0], ["Ca", "2b", 0, 0, 0.5], ["Ni", "16k", 0.1349, 0.3606, 0.587], ["Sn", "8j", 0.3405, 0.8405, 0.25]], "relaxed_in": "r²SCAN", "starting_structure": "a calculated one from the Materials Project"}, "ground_state": {"method": "r²SCAN", "program": "dft", "energy_above_hull_meV_per_atom": 10, "magnetic_order": "none"}, "notes_on_the_results": {"notes": ["The plasma frequency is 3.01 eV in the ab plane and 3.75 along c, with a root mean square of 3.28. On their own k-mesh, these sums have 0.61 states per eV and atom at the Fermi level.", "The resistivity times λ is 20.3 × 10⁻¹⁶ Ω m² in the ab plane and 11.6 along c, with a harmonic mean of 16.2."]}, "run_times": {"this_property": ["r²SCAN single point with band energies (14 atoms, 192 k-points, bands at 40 k-points): 39 s on 4 vCPUs (AMD EPYC).", "r²SCAN single point with band energies, 9 runs (14 atoms, 192 k-points): from 17 s (bands at 94 k-points) to 2.0 min (bands at 735 k-points) on 16 vCPUs (AMD EPYC), summing to 10 min.", "BoltzTraP2, band interpolation and Boltzmann transport, 5 runs (14 atoms): from 4 s (10 bands, 212 irreducible k-points) to 19 s (10 bands, 1,470 irreducible k-points) on 4 vCPUs, summing to 38 s.", "Together these used 2.8 vCPU-hours."]}}